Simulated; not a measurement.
{"formula": "Mg2SnO4", "space_group": "P4_122", "property": "lattice thermal conductivity", "of": {"temperature_K": 600}, "method": {"name": "the phonons' Boltzmann equation with three-phonon, four-phonon and isotope scattering, and wave-like tunnelling between branches, on forces from r²SCAN", "program": "The DFT code, phono3py 4.13 and FourPhonon 1.3, with our own scripts for the force constants", "known_error": "In our test of r²SCAN near 300 K on 44 crystals that are bonded in three dimensions, it lay typically 13% above single crystals' measured values and 50% above polycrystals', and one in ten was off by a factor of 2."}, "notes": ["The crystal is taken as perfectly ordered, and any mixing of its elements on one kind of site, as in a solid solution, would usually lower the conductivity, and greatly if their masses differ widely.", "The conductivity is a mean over directions, for the perfect lattice as it is at 0 K, whether or not that survives to this temperature.", "The force constants were fitted to the forces in 50 randomly displaced supercells, with Born charges found by perturbation theory with r²SCAN.", "The strongest bonds set the cubic forces' share, which says little of a loosely held atom.", "The carriers' medians are weighted by the heat that each mode carries, and that of the free path needn't be the product of the other two. These medians follow whichever modes still carry the heat, so more scattering can raise them.", "Branches are counted from the lowest at each wavevector.", "The phonons' mesh has 245 wavevectors, and a listed mode's share of the heat is that of all its equivalent wavevectors together. The modes nearest Γ also stand for the longer waves that the mesh misses, so their shares, and those of the lowest frequencies, depend on the mesh.", "Tunnelling between branches is in the conductivity, and is left out of the shares of the heat and of the medians.", "The grains' walls are taken to scatter every phonon. The values by axis within one grain have the bulk crystal's tunnelling.", "An element's sites are numbered in the order in which the structure lists them.", "Wavevectors q are in the reciprocal axes of the conventional cell.", "The values leave out spin–orbit coupling.", "The remaining notes are on the crystal's structure and ground state.", "The gap in r²SCAN is typically 20 to 30% too narrow, by our tests."], "values": {"conductivity_W_per_m_K": 7.7, "conductivity_by_axis_W_per_m_K": {"a": 7.5, "b": 7.5, "c": 8.2}, "isotopically_pure_conductivity_W_per_m_K": 7.8, "conductivity_in_100_nm_grains_W_per_m_K": 4.5, "conductivity_by_axis_within_one_100_nm_grain_W_per_m_K": {"a": 4.4, "b": 4.4, "c": 4.8}, "frequency_below_which_heat_is_carried_in_100_nm_grains_cm-1": {"50%": 79, "90%": 212}, "percent_of_heat_by_the_lowest_three_branches_in_100_nm_grains": 75, "lattice_thermal_diffusivity_mm2_per_s": 2.3, "isochoric_heat_capacity_MJ_per_m3_K": 3.31, "heat_carriers": {"median_free_path_nm": 80, "median_speed_km_per_s": 3.9, "median_lifetime_ps": 14, "percent_of_heat_capacity_that_carries_half_the_heat": 0.33}, "frequency_below_which_heat_is_carried_cm-1": {"50%": 65, "90%": 120}, "percent_of_heat_by_frequency_cm-1": {"0 to 50": 34, "50 to 75": 27, "75 to 100": 22, "100 to 125": 8, "125 to 150": 2, "150 to 175": 1, "175 to 200": 1, "200 to 225": 1, "over 225": 5}, "percent_of_heat_by_branch": {"1": 25, "2": 39, "3": 21, "4": 3, "5": 2, "6": 0, "7 to 84": 9}, "modes_that_carry_the_most_heat": [{"branch": 2, "at": "q = (1/7, 0, 0)", "equivalent_wavevectors": 4, "frequency_cm-1": 35, "speed_km_per_s": 4.4, "lifetime_ps": 78, "percent_of_heat": 8.4}, {"branch": 3, "at": "q = (1/7, 0, 0)", "equivalent_wavevectors": 4, "frequency_cm-1": 57, "speed_km_per_s": 7.0, "lifetime_ps": 23, "percent_of_heat": 6.2}, {"branch": 3, "at": "q = (1/7, 0, 1/5)", "equivalent_wavevectors": 8, "frequency_cm-1": 80, "speed_km_per_s": 6.7, "lifetime_ps": 13, "percent_of_heat": 5.4}, {"branch": 2, "at": "q = (0, 0, 1/5)", "equivalent_wavevectors": 2, "frequency_cm-1": 35, "speed_km_per_s": 4.4, "lifetime_ps": 88, "percent_of_heat": 4.6}, {"branch": 2, "at": "q = (1/7, 0, 1/5)", "equivalent_wavevectors": 8, "frequency_cm-1": 42, "speed_km_per_s": 3.8, "lifetime_ps": 30, "percent_of_heat": 4.2}, {"branch": 1, "at": "q = (0, 0, 1/5)", "equivalent_wavevectors": 2, "frequency_cm-1": 34, "speed_km_per_s": 4.3, "lifetime_ps": 78, "percent_of_heat": 3.9}, {"branch": 2, "at": "q = (1/7, 1/7, 1/5)", "equivalent_wavevectors": 8, "frequency_cm-1": 59, "speed_km_per_s": 4.2, "lifetime_ps": 25, "percent_of_heat": 3.8}, {"branch": 1, "at": "q = (1/7, 1/7, 0)", "equivalent_wavevectors": 4, "frequency_cm-1": 48, "speed_km_per_s": 4.2, "lifetime_ps": 39, "percent_of_heat": 3.3}], "heat_capacity_weighted_anharmonic_linewidth_percent_of_frequency": 2.1, "cubic_forces_at_classical_thermal_displacements_percent_of_harmonic": 21, "four_phonon_percent_of_heat_carrying_phonons_scattering": 5, "tunnelling_percent_of_conductivity": 9}, "structure": {"cell": {"a": 6.113, "c": 8.635}, "sites": [["Mg", "4a", 0, 0.2326, 0], ["Mg", "4c", 0.251, 0.251, 0.375], ["Sn", "4b", 0.5, 0.2343, 0], ["O", "8d", 0.0132, 0.2532, 0.7578], ["O", "8d", 0.2552, 0.4782, 0.9905]], "relaxed_in": "r²SCAN", "starting_structure": "a calculated one from the Alexandria database"}, "ground_state": {"method": "r²SCAN", "program": "dft", "energy_above_hull_meV_per_atom": 0, "magnetic_order": "none"}, "notes_on_the_results": {"notes": ["The conductivity would be 5% higher without four-phonon scattering, and unchanged in the relaxation-time approximation.", "Our own correction for the longest sound waves, which phono3py's mesh samples poorly, gives 19% of the conductivity.", "Tunnelling isn't calculated again for the mean values without four-phonon scattering, with one isotope of each element and in grains, but is held at 0.70 W/(m K).", "By the fitted force constants, the lowest optical mode at Γ is 115 cm⁻¹, moving the atoms mostly perpendicular to c, with 80% of its kinetic energy on Sn and 12% on O; and the lowest mode of the waves that double the cell, at Z, is 79 cm⁻¹, moving the atoms mostly perpendicular to c, with 61% of its kinetic energy on Sn, 24% on O (12% on O2 and 11% on O1) and 16% on Mg.", "A separate calculation of its harmonic spectrum, by frozen waves, found no imaginary mode at its own wavevectors."]}, "run_times": {"this_property": ["Drawing of randomly displaced supercells: 3 s on 4 vCPUs (AMD EPYC).", "r²SCAN single point, 54 runs: from 7 s (112 atoms, 2 k-points) to 33 s (140 atoms, 6 k-points) on 16 vCPUs (AMD EPYC), summing to 14 min.", "r²SCAN DFPT permittivity and Born charges with their ground state (28 atoms, 36 k-points, further k-points of its own for the field's response): 17 s on 16 vCPUs (AMD EPYC).", "phono3py and FourPhonon, phonon Boltzmann transport with three-phonon scattering and randomly sampled four-phonon processes, after a fit of force constants to given forces (28 atoms, 245 three-phonon q-points): 3.9 min on 16 vCPUs (AMD EPYC).", "Together these used 4.9 vCPU-hours."]}}